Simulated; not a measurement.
{"material": "amorphous Sb₂₅Ge₁₀Se₅₅S₁₀", "nominal_atomic_percent": {"Ge": 10.0, "S": 10.0, "Sb": 25.0, "Se": 55.0}, "how_its_cells_were_made": "A learned potential (a NEP) cooled 6 melts of about 100 atoms (starting temperature 1200 K) at 0.7 K/ps, under 0.3 GPa, and another, PET-MAD, annealed them. VASP, in r²SCAN+rVV10 without spin, then relaxed each glass's atoms and volume at 0 K. The melts were cooled under a load, which was chosen to bring six trial glasses near their measured densities. So fast a quench leaves more disorder than a real glass has, and the composition may really crystallise or unmix.", "cells": 6, "density": {"method": "The volume that VASP's r²SCAN+rVV10 gave after the learned potential's quench.", "known_error": "It was about 4% under the measured density in 32 chalcogenide glasses and films.", "g_per_cm3": 4.67}, "thermal_conductivity": {"method": "Calculated by the harmonic theory of Allen and Feldman, in r²SCAN+rVV10 without spin, by our plane-wave PAW DFT code. That relaxed each cell's atoms again at its volume, to 0.003 eV/Å, and found its force constants by perturbation theory, at 300 eV and Γ. They were interpolated to 4×4×4 wavevectors, with the long-ranged forces of the Born charges. Those forces are left out in cell 3, where the filled and empty levels at that k-point, which may be a defect's, lie within 0.5 eV, and the levels there are smeared by 0.05 eV. A mode's diffusivity sums its couplings to the others by the heat flux, and we gave that sum's delta function a Gaussian's standard deviation of 0.37 to 0.39 meV, which is four spacings of the lower half of the modes. The modes have Bose–Einstein statistics, and the structure is frozen at every temperature. Anharmonicity, the long free paths of sound waves, any electrons' heat and a film's interfaces are left out.", "known_error": "It usually reads low, and it failed its check on changes. For about 35 chalcogenide glasses and films at room temperature, it gave a median of about 0.75 of the measured value, and 0.6 to 1.15 for eight in ten. Most bulk selenides read about 0.7, as did Ge₂Sb₂Te₅, the best-measured film, while one laboratory's films and two Te-rich glasses mostly read high. It followed the changes among bulk Ge–Ga–Se glasses, but among like tellurides it did worse than assuming none. Other temperatures are unchecked, and many such glasses soften or crystallise below 600 K.", "numerical_tests": "In tests on about ten chalcogenide cells, another k-point moved the value at 300 K by up to 4%, and the recommended 500 eV by about 1% at most. Leaving out the Born charges' forces lowered it by 2 to 6%. VASP's force constants, with our own sum, gave 7% more in one cell. Twice the atoms moved GeSe₂'s by −1 ± 3%.", "at_300_k_w_per_m_k": 0.153, "its_standard_error_over_the_cells": 0.003, "by_cell_at_300_k_w_per_m_k": {"1": 0.161, "2": 0.153, "3": 0.159, "4": 0.15, "5": 0.144, "6": 0.149}, "thermal_diffusivity_at_300_k_mm2_per_s": 0.116, "by_temperature_w_per_m_k": {"100 K": 0.138, "150 K": 0.146, "200 K": 0.15, "250 K": 0.152, "300 K": 0.153, "400 K": 0.154, "500 K": 0.154, "600 K": 0.155}}, "minimum_thermal_conductivity": {"method": "Cahill and Pohl's formula, for comparison, with the speeds of sound from Voigt's averages of VASP's r²SCAN+rVV10 elastic constants. For those a learned potential proposed how the ions follow a strain.", "known_error": "It reads high. For about 35 chalcogenides, the value at 300 K was a median 1.3 times the measured one, and 1.1 to 2.1 for eight in ten. Such cells' Young's moduli average about 14% under the measured ones, so the speeds are probably a little low.", "longitudinal_and_transverse_speeds_km_per_s": [2.28, 1.24], "at_300_k_w_per_m_k": 0.27, "at_high_temperature_w_per_m_k": 0.27}, "thermodynamics": {"method": "Our harmonic sums over the same r²SCAN+rVV10 modes of our DFT code, at constant volume.", "known_error": "They weren't checked against measurements. They leave out anharmonicity, expansion, the glass transition and the configurational entropy.", "heat_capacity_j_per_g_k": {"100 K": 0.209, "150 K": 0.247, "200 K": 0.265, "250 K": 0.275, "300 K": 0.281, "400 K": 0.287, "500 K": 0.29, "600 K": 0.292}, "vibrational_entropy_at_300_k_j_per_k_and_mole_of_atoms": 41.9, "zero_point_energy_mev_per_atom": 26.1}, "vibrations": {"method": "Our sums over the same harmonic r²SCAN+rVV10 modes and Allen–Feldman diffusivities of our DFT code, with the cells pooled. A participation ratio is 1 where all atoms share a mode's energy equally.", "known_error": "They weren't checked against measurements. In four cells of various glasses, VASP's wavenumbers agreed within about 5 cm⁻¹ (root mean square). So small a cell describes the lowest band poorly, and overstates a localised mode's participation ratio.", "columns": ["per cent of the modes", "their mean diffusivity in mm²/s", "per cent of the conductivity at 300 K", "their mean participation ratio at Γ", "per cent of the infrared intensity at Γ, by the Born charges of cells 1, 2, 4, 5 and 6"], "by_wavenumber_per_cm": {"0 to 50": [16.7, 0.298, 44.9, 0.46, 2.6], "50 to 100": [27.3, 0.149, 36.4, 0.43, 12.6], "100 to 150": [15.5, 0.062, 8.4, 0.24, 14.6], "150 to 200": [13.1, 0.046, 5.1, 0.16, 25.9], "200 to 250": [13.1, 0.031, 3.4, 0.14, 13.8], "250 to 300": [8.8, 0.021, 1.4, 0.07, 15.3], "300 to 350": [3.1, 0.015, 0.3, 0.04, 7.3], "350 to 400": [2.0, 0.004, 0.1, 0.02, 6.0], "400 to 450": [0.4, 0.005, 0.0, 0.03, 1.8]}}, "dielectric_response": {"method": "Perturbation theory in r²SCAN+rVV10 by our DFT code, on one shifted k-point, with the ions' part from the harmonic modes at Γ. One soft mode can dominate that part in a cell, so these are medians over cells 1, 2, 4, 5 and 6.", "known_error": "These weren't checked against measurements, and defect levels in a quenched cell's gap can inflate them. In 99 chalcogenide cells the electronic constant was a median 6% above that of a method in VASP, and the static one 9%. In cells 1, 2, 4, 5 and 6, the program warned that the k-points may be too few for this response.", "electronic_dielectric_constant": 8.62, "static_dielectric_constant": 19.1, "mean_born_charges_e": {"Ge": 2.66, "S": -1.9, "Sb": 3.06, "Se": -1.52}}, "run_times": ["r²SCAN+rVV10 relaxation, perturbation theory with a field and Allen–Feldman sums in our DFT code, 5 runs (98 to 102 atoms): 924 to 1,432 s each on 16 vCPUs (AMD EPYC).", "r²SCAN+rVV10 relaxation, perturbation theory and Allen–Feldman sums in our DFT code (98 atoms): 897 s on 16 vCPUs (AMD EPYC)."]}